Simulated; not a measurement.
{"formula": "Ag5Bi2F12", "space_group": "C2/m", "property": "lattice thermal conductivity", "of": {"temperature_K": 300}, "method": {"name": "harmonic phonons by finite displacements in r²SCAN", "program": "Our DFT code for the forces and phonopy 4.13 for the interpolation, with our own scripts for the force constants and sums", "known_error": "In our tests of r²SCAN, 11 of 136 crystals with a measured structure had an imaginary mode, and in 7 crystals whose lowest mode was at 20i to 73i cm⁻¹, VASP's lay within 9 cm⁻¹ of it."}, "notes": ["Wavevectors q are in the reciprocal axes of the conventional cell.", "The vibrations are calculated without spin–orbit coupling, which can shift them with such heavy atoms.", "The remaining notes are on the crystal's structure and ground state.", "r²SCAN can choose the wrong magnetic order, or give one to a crystal that really has none."], "caution": "Some of these results are doubtful; see the notes after them.", "structure": {"cell": {"a": 7.981, "b": 7.58, "c": 9.079, "beta": 95.97}, "sites": [["Ag", "2a", 0, 0, 0], ["Ag", "4i", 0.3126, 0, 0.1668], ["Ag", "4i", 0.3135, 0, 0.8475], ["Bi", "4h", 0, 0.2416, 0.5], ["F", "4i", -0.0847, 0, 0.3635], ["F", "4i", 0.4566, 0, 0.6419], ["F", "8j", 0.1052, 0.2209, -0.1067], ["F", "8j", 0.2692, 0.3125, 0.6388]], "relaxed_in": "r²SCAN", "starting_structure": "a calculated one from the Alexandria database"}, "values": {"conductivity_W_per_m_K": null}, "ground_state": {"method": "r²SCAN", "program": "our DFT code", "energy_above_hull_meV_per_atom": 78, "magnetic_order": "ferromagnetic", "kind_of_order_is_decided_in_this_method": false}, "notes_on_the_results": {"notes": ["No conductivity was calculated, since the Boltzmann equation needs every phonon to be real.", "There are imaginary modes at 6 of the 6 wavevectors that were calculated. The lowest calculated mode is 53i cm⁻¹ at the zone-boundary point q = (1, 0, 0). It has 52% of its kinetic energy on Ag and 41% on F. F moves furthest. So the crystal would distort at 0 K, unless zero-point motion prevents it. Heat can make such a structure stable, which harmonic phonons can't show.", "The remaining notes are on the crystal's structure and ground state.", "The crystal's relaxation moved far from the starting structure.", "The magnetic order is undecided, since the lowest states are too close to rank with confidence.", "The gap depends on the order: in r²SCAN and on the same k-points, another state, with opposed spins and no net moment, has a gap that is 0.06 eV wider.", "Without a U, the gap in r²SCAN of a compound with moments on an open d shell can be several times too narrow."]}, "run_times": {"this_property": ["Our DFT code, r²SCAN single point, 149 runs (spin-polarised): from 40 s (19 atoms, 240 k-points) to 7.0 min (38 atoms, 120 k-points) on 16 vCPUs, summing to 6.9 h.", "Our DFT code, PBEsol+U single point, 4 runs (19 atoms, spin-polarised): from 8 s (18 k-points, light settings) to 16 s (30 k-points) on 4 vCPUs (AMD EPYC), summing to 46 s.", "Our DFT code, PBEsol+U single point, 2 runs (19 atoms, spin-polarised): 22 s (147 k-points) and 27 s (144 k-points) on 16 vCPUs (Intel Xeon).", "Our DFT code, PBEsol+U search for the lowest filling of the orbitals, 2 runs (19 atoms, spin-polarised, light settings): 11 s (8 k-points) and 14 s (12 k-points) on 4 vCPUs (AMD EPYC).", "Our DFT code, PBEsol+U relaxation (19 atoms, 72 k-points, spin-polarised, 8 steps): 27 s on 16 vCPUs (AMD EPYC).", "Our DFT code, PBEsol+U single point with band energies, 3 runs (19 atoms, 147 k-points, spin-polarised): from 15 s (bands at 27 k-points) to 30 s (bands at 144 k-points) on 16 vCPUs (AMD EPYC), summing to 60 s.", "Our DFT code, PBEsol+U DFPT permittivity and Born charges with their ground state (19 atoms, 147 k-points, further k-points of its own for the field's response, spin-polarised): 2.7 min on 16 vCPUs (Intel Xeon).", "phonopy, phonon spectrum and thermal properties from given force constants (19 atoms): 13 s on 4 vCPUs (Intel Xeon).", "phonopy, phonon density of states from given force constants (19 atoms): 4 s on 4 vCPUs (Intel Xeon).", "Together these used 112 vCPU-hours."]}}